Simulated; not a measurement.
{"formula": "Zn3InGaO6", "space_group": "R3m", "property": "piezoelectric response", "method": {"name": "r²SCAN, from the Berry phases and stresses of strained cells, the Born charges and the vibrations at Γ, at 0 K", "program": "dft", "known_error": "In our tests of r²SCAN on three crystals like wurtzite, d₃₃ was 2 to 20% from the measured one, and a soft crystal's coefficients, or those whose electrons' and atoms' parts largely cancel, can be much further off."}, "notes": ["The coefficients are the independent ones of one domain, in Voigt's notation, with x along a and y in the plane of a and b. e is for a held strain, and d for a free crystal.", "The remaining notes are on the crystal's structure and ground state.", "The gap of an oxide of Zn, Cd, In or tetravalent Sn in r²SCAN is often half the real one."], "caution": "Some of these results are doubtful; see the notes after them.", "values": {"largest_longitudinal_e_C_per_m2": 0.37, "largest_longitudinal_d_pC_per_N": 2.1, "largest_shear_d_pC_per_N": 3.3, "size_of_hydrostatic_d_pC_per_N": 0.5, "largest_longitudinal_g_mV_m_per_N": 21.0, "largest_thickness_coupling_k2_percent": 0.5, "largest_shear_thickness_coupling_k2_percent": 0.7, "largest_clamped_film_e31f_C_per_m2": 0.25, "largest_harvesting_figure_GPa": 0.7, "e_C_per_m2": {"e15": -0.1, "e22": 0.09, "e31": -0.07, "e33": 0.37}, "d_pC_per_N": {"d15": -2.3, "d22": 1.0, "d31": -0.8, "d33": 2.1}, "elastic_constants_GPa": {"C11": 244, "C12": 141, "C13": 119, "C33": 265, "C44": 49.3, "C14": -4.8}}, "structure": {"cell": {"a": 3.288, "c": 41.393}, "sites": [["Zn", "3a", 0, 0, 0], ["Zn", "3a", 0, 0, 0.1243], ["Zn", "3a", 0, 0, 0.5197], ["In", "3a", 0, 0, 0.2599], ["Ga", "3a", 0, 0, 0.3955], ["O", "3a", 0, 0, 0.0624], ["O", "3a", 0, 0, 0.1719], ["O", "3a", 0, 0, 0.3481], ["O", "3a", 0, 0, 0.4431], ["O", "3a", 0, 0, 0.5671], ["O", "3a", 0, 0, 0.9528]], "relaxed_in": "r²SCAN", "starting_structure": "a calculated one from the Materials Project"}, "ground_state": {"method": "r²SCAN", "program": "dft", "energy_above_hull_meV_per_atom": 14, "magnetic_order": "none"}, "notes_on_the_results": {"notes": ["The longitudinal e is largest in size along c, at +0.37 C/m². Of that, −0.12 comes from the electrons with the atoms held, and +0.49 from the atoms' shifts, to which the vibration at 358 cm⁻¹ (66% O and 31% Ga, by kinetic energy) gives +0.32.", "A plate's most nearly longitudinal thickness vibration has a coupling k² of up to 0.5%, with the plate's normal along c. Along it, the static permittivity with the cell held is 11.5, and the stiffness against stretching is 265 GPa. A shear thickness vibration's k² is up to 0.7%, with the normal along (x, y, z) = (0.00, −0.57, 0.82). Its motion is along (x, y, z) = (0.00, 0.86, 0.51), with an e of 0.20 C/m² in size and a stiffness at zero field of 63.3 GPa. The static permittivity along that normal is 10.9.", "In a film that its substrate holds in the plane, the transverse coefficient e₃₁,f, which is the charge on its faces for a stretch in the plane, is up to 0.25 C/m² in size, with the film's normal along (x, y, z) = (0.64, 0.64, 0.43). With that normal, e₃₁,f is +0.25 C/m² for a stretch along (x, y, z) = (−0.19, −0.41, 0.89), against +0.10 for one across that. Of the +0.25, −0.09 comes from the electrons with the atoms held, and +0.34 from the atoms' shifts, to which the vibration at 350 cm⁻¹ (82% O and 17% In, by kinetic energy) gives +0.24. The harvesting figure e₃₁,f²/ε is up to 0.7 GPa, with the normal along (x, y, z) = (0.64, 0.64, 0.42), where the film's relative permittivity is 9.9.", "In size, the largest longitudinal d is 2.1 pC/N, along c. The largest voltage coefficient g of a plate with electrodes on its faces, which is d over the free crystal's permittivity, both along its normal, is 21.0 mV m/N, along c. The largest shear coefficient of any cut is 3.3 pC/N in size, with the field along (x, y, z) = (0.00, −0.55, 0.83), and the shear in a plane that contains the field. The hydrostatic coefficient, which is the polarisation that an equal pressure on all sides gives, is 0.5 pC/N in size. For a field along the polar axis, in whichever sense gives the larger result, the least of the three principal strain coefficients is −0.8 pC/N. That is no further from zero than its error of 0.8 pC/N, so its sign isn't settled."]}, "run_times": {"this_property": ["r²SCAN DFPT Γ-point phonons, permittivity and Born charges with their ground state (11 atoms, 128 k-points, 128-point k-mesh for the density and further k-points of its own for the field's response): 62 s on 16 vCPUs (AMD EPYC).", "r²SCAN single point with Berry-phase polarisation (11 atoms, 10×10×10 k-mesh): 69 s on 4 vCPUs (AMD EPYC).", "r²SCAN single point with Berry-phase polarisation, 4 runs (11 atoms, 10×10×10 k-mesh): 46 to 57 s each on 16 vCPUs (AMD EPYC), summing to 3.4 min.", "Together these used 76 vCPU-minutes."]}}